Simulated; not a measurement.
{"formula": "Sc4Ni2C5", "space_group": "Pmm2", "property": "Bader charges", "method": {"name": "r²SCAN, with Bader's analysis of the density", "program": "our DFT code", "known_error": "In our tests on over 100 crystals, our DFT code's and VASP's mean charges of an element differed by 0.01 e in the median, and by about 0.3 e at most, in perchlorates, where our DFT code's match a calculation with all the electrons."}, "notes": ["Sites are numbered by element in the order of the structure's list, and are given only where an element's atoms differ by 0.05 e or more.", "A Bader charge is not an oxidation state: in a salt it's usually smaller, and in an alloy it also counts how the atoms share the space.", "Our own script averages the atoms' charges, and gives any maximum of the density on a bond between two like atoms of a non-metal or metalloid to those atoms.", "Electrons between the atoms, as in an electride, count as an atom's unless the density has a maximum there."], "structure": {"cell": {"a": 3.336, "b": 10.942, "c": 3.556}, "sites": [["Sc", "1a", 0, 0, 0], ["Sc", "1d", 0.5, 0.5, 0.2257], ["Sc", "2g", 0, 0.3021, 0.7245], ["Ni", "2h", 0.5, 0.1155, 0.5156], ["C", "1b", 0, 0.5, 0.7323], ["C", "2h", 0.5, 0.1694, 0.0147], ["C", "2h", 0.5, 0.2767, 0.2221]], "relaxed_in": "r²SCAN", "starting_structure": "a calculated one, made by putting other elements into a structure from the Materials Project or the Crystallography Open Database and relaxing it with the learned potential PET-OMat"}, "values": {"mean_charges_e": {"Sc": 1.72, "Ni": -0.23, "C": -1.28}, "charges_of_unlike_sites_e": {"Sc1": 1.69, "Sc2": 1.76, "Sc3": 1.71, "C1": -2.11, "C2": -0.99, "C3": -1.16}, "mean_basin_volumes_Å3": {"Sc": 9.8, "Ni": 13.3, "C": 12.8}}, "ground_state": {"method": "r²SCAN", "program": "our DFT code", "energy_above_hull_meV_per_atom": 0, "magnetic_order": "none"}, "run_times": {"this_property": ["Our DFT code, r²SCAN single point with Bader charges (11 atoms, 660 k-points): 54 s on 4 vCPUs (AMD EPYC)."]}}